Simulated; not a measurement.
{"formula": "MoCl5", "space_group": "P-1", "property": "electric field gradients and quadrupole couplings", "method": {"name": "r²SCAN+U+rVV10 (U = 2.7 eV on Mo)", "program": "dft", "known_error": "In our tests on 74 crystals, none a known magnet or with a U, 83 quadrupole couplings lay typically 10% from the measured ones, but small ones can be far off, and in four salts with nearly degenerate d orbitals Fe's Mössbauer splittings were mostly 1.6 to 3 times too large."}, "notes": ["The gradients are for atoms at rest. Vzz is the tensor's principal value of largest size. A coupling is the size of eQVzz/h, for the isotope's tabulated quadrupole moment Q (Stone, IAEA, INDC(NDS)-0833, 2021). A site's number counts its element's sites in the structure's order.", "The gradients are those of the magnetic state, whose order, uneven filling of the orbitals or slight distortion can give a site a gradient or an asymmetry that the structure's symmetry forbids. Where it makes a site's atoms differ, the largest is given. An NQR line leaves out the hyperfine field of that order, which would split it.", "The remaining notes are on the crystal's structure and ground state.", "r²SCAN+U+rVV10 can choose the wrong magnetic order, or give one to a crystal that really has none."], "caution": "Some of these results are doubtful; see the notes after them.", "structure": {"cell": {"a": 6.039, "b": 6.549, "c": 8.998, "alpha": 108.37, "beta": 90.77, "gamma": 115.96}, "sites": [["Mo", "2i", 0.1035, 0.2133, 0.2168], ["Cl", "2i", 0.0631, 0.8079, 0.5603], ["Cl", "2i", 0.1283, 0.6291, 0.8568], ["Cl", "2i", 0.2547, 0.1957, 0.9549], ["Cl", "2i", 0.301, 0.9953, 0.2385], ["Cl", "2i", 0.4398, 0.5807, 0.3429]], "relaxed_in": "r²SCAN+U+rVV10 (U = 2.7 eV on Mo)", "starting_structure": "a measured one from the Crystallography Open Database"}, "values": {"sites": {"Mo": {"Vzz_1e21_V_per_m2": 4.15, "asymmetry": 0.39, "isotope": "95Mo", "quadrupole_coupling_size_MHz": 2.21, "highest_NQR_line_MHz": 0.644}, "Cl1": {"Vzz_1e21_V_per_m2": 12.4, "asymmetry": 0.79, "Vzz_axis": "towards a neighbouring Mo", "isotope": "35Cl", "quadrupole_coupling_size_MHz": 24.6, "highest_NQR_line_MHz": 13.5}, "Cl2": {"Vzz_1e21_V_per_m2": 9.0, "asymmetry": 0.18, "Vzz_axis": "at 13° to its shortest bond (to Mo)", "isotope": "35Cl", "quadrupole_coupling_size_MHz": 17.8, "highest_NQR_line_MHz": 8.93}, "Cl3": {"Vzz_1e21_V_per_m2": -12.8, "asymmetry": 0.47, "Vzz_axis": "at 90° to its shortest bond (to Mo)", "isotope": "35Cl", "quadrupole_coupling_size_MHz": 25.3, "highest_NQR_line_MHz": 13.1}, "Cl4": {"Vzz_1e21_V_per_m2": 9.1, "asymmetry": 0.18, "Vzz_axis": "at 13° to its shortest bond (to Mo)", "isotope": "35Cl", "quadrupole_coupling_size_MHz": 18.0, "highest_NQR_line_MHz": 9.03}, "Cl5": {"Vzz_1e21_V_per_m2": 12.4, "asymmetry": 0.84, "Vzz_axis": "towards a neighbouring Mo", "isotope": "35Cl", "quadrupole_coupling_size_MHz": 24.6, "highest_NQR_line_MHz": 13.7}}}, "ground_state": {"method": "r²SCAN+U+rVV10", "program": "dft", "energy_above_hull_meV_per_atom": 0, "magnetic_order": "ferromagnetic", "kind_of_order_is_decided_in_this_method": false}, "notes_on_the_results": {"notes": ["By Löwdin's projections, Cl1's p orbital along the axis of Vzz holds 1.61 electrons, and the two across it 1.82 each on average; Cl3's p orbital along the axis of Vzz holds 1.91 electrons, and the two across it 1.73 each on average; Cl5's p orbital along the axis of Vzz holds 1.61 electrons, and the two across it 1.82 each on average. These counts move charge from anions to cations, so they compare only between sites with like neighbours, and to about 0.03 electron. In our tests such counts followed large changes of a gradient, but not always those of about 10%.", "Where the asymmetry is near 1, Vzz's sign and axis say little.", "The remaining notes are on the crystal's structure and ground state.", "The magnetic order is undecided, since the lowest states are too close to rank with confidence.", "The gap depends on the order: in r²SCAN+U+rVV10 and on the same k-points, another state, with opposed spins and no net moment, has a gap that is 0.21 eV wider.", "The electrons with a U may settle in several states, and this is the lowest that a search found in this cell.", "A U works against bonds between atoms of Mo or W, and favours moments in their place. In this crystal, atoms of Mo or W have moments, and their polyhedra share edges or faces. Not all such neighbours really bond. But if these do, their moments, their couplings and the gap may be false, and a form with shorter bonds may be more stable.", "The gap in r²SCAN+U+rVV10 may be too narrow, but a U on Mo or W can also open a gap in a crystal that is really a metal."]}, "run_times": {"this_property": ["r²SCAN+U+rVV10 single point with electric field gradients (12 atoms, 144 k-points, spin-polarised): 31 s on 16 vCPUs (AMD EPYC).", "r²SCAN+U+rVV10 single point (12 atoms, 144 k-points, spin-polarised): 36 s on 16 vCPUs (AMD EPYC).", "Together these used 18 vCPU-minutes."]}}